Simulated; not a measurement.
{"formula": "K3CaNp2O9", "space_group": "P3m1", "property": "relaxed structure and formation energy", "method": {"name": "r²SCAN+U (U = 1 eV on Np)", "program": "dft", "known_error": "On 18 oxides and halides of Np and Pu in our tests, each left out of the fit of its elements' energies, it missed measured formation enthalpies by 0.04 eV per atom on average, but, partly against estimated enthalpies, it put some halides 0.05 to 0.27 too low."}, "notes": ["A learned potential took the relaxation's first steps, and DFT finished it. No distortion of lower symmetry was looked for, except any that an order of spins or orbitals brings, so the crystal may be unstable against one.", "The values with spin–orbit coupling rest on a further run, with no atom moved and the spins started along c. All the others leave it out.", "The hull is built from a list of measured and predicted phases of these elements, in the same method. Most of those were relaxed by a learned potential and then loosely by DFT, which in a few left the potential's cell as it was.", "The energies of the metals with a U, and of O₂, F₂ and Cl₂, each have a shift that is fitted to measured formation enthalpies.", "A label such as K1 counts that element's sites, in the structure's order.", "The formation energy is relative to bcc K, fcc Ca, Np's fitted energy and O₂'s fitted energy.", "Our list of phases has no other structure of this formula, so none was compared.", "The moments on neptunium are the spins alone, without the orbital moment, which opposes the spin and is usually as large or larger. The real moments on neptunium, and their order, may be quite different, or they may vanish.", "Neptunium has no stable isotope, so this crystal is radioactive.", "The formation energy isn't corrected for spin–orbit coupling.", "In our tests on NpO₂ and PuO₂, the gap in r²SCAN+U was 0.9 to 1.4 eV too narrow (against the measured gaps in McCleskey et al., J. Appl. Phys. 113, 013515, 2013).", "With spin–orbit coupling a gap in r²SCAN+U is usually too narrow, so it needn't be nearer the real one than the gap without.", "r²SCAN+U can choose the wrong magnetic order, or give one to a crystal that really has none.", "With a U, an order of the f orbitals can distort a crystal far more than it really does."], "caution": "Some of these results are doubtful; see the notes after them.", "structure": {"cell": {"a": 6.037, "c": 7.416}, "sites": [["K", "1a", 0, 0, 0], ["K", "1b", "1/3", "2/3", 0.3362], ["K", "1c", "2/3", "1/3", 0.6483], ["Ca", "1a", 0, 0, 0.4923], ["Np", "1b", "1/3", "2/3", 0.8301], ["Np", "1c", "2/3", "1/3", 0.1616], ["O", "3d", 0.1798, 0.8202, 0.6796], ["O", "3d", 0.4961, 0.5039, 0.9909], ["O", "3d", 0.822, 0.178, 0.3114]], "relaxed_in": "r²SCAN+U (U = 1 eV on Np)", "before_relaxation": {"source": "a calculated one from the Alexandria database", "space_group": "P-3m1", "cell": {"a": 6.097, "c": 7.484}, "sites": [["K", "1a", 0, 0, 0], ["K", "2d", "1/3", "2/3", 0.3435], ["Ca", "1b", 0, 0, 0.5], ["Np", "2d", "1/3", "2/3", 0.8358], ["O", "3e", 0.5, 0, 0], ["O", "6i", 0.1793, 0.8207, 0.685]]}}, "values": {"formation_energy_eV_per_atom": -2.701, "energy_above_hull_meV_per_atom": 59, "band_gap_eV": 1.42, "gap_is_direct": false, "least_direct_gap_eV": 1.43, "density_g_per_cm3": 5.5, "volume_Å3_per_atom": 15.6, "magnetic_order": "ferromagnetic", "kind_of_order_is_decided_in_this_method": false, "net_moment_μB_per_formula_unit": 1.0, "band_gap_with_spin_orbit_eV": 1.04, "dimensions_of_bonding": 3, "is_polar": true, "nearest_neighbours_Å": {"Np–O": 1.96, "Ca–O": 2.29, "K–O": 2.97}, "neighbours": {"K1": "12 O (3 at 2.97, 6 at 3.02 and 3 at 3.03 Å) [KO₁₂ cuboctahedron]", "K2 and K3": "12 O at 2.98 to 3.10 Å [KO₁₂ cuboctahedron]", "Ca": "6 O (3 at 2.29 and 3 at 2.34 Å) [CaO₆ octahedron]", "Np1": "6 O (3 at 1.96 and 3 at 2.08 Å) [NpO₆ octahedron]", "Np2": "6 O (3 at 1.97 and 3 at 2.19 Å) [NpO₆ octahedron, uneven bonds]", "O1 and O3": "1 Np at 1.96 to 1.97 Å, 1 Ca at 2.29 to 2.34 Å and 4 K at 2.97 to 3.03 Å", "O2": "2 Np at 2.08 and 2.19 Å (180° apart) and 4 K (2 at 3.02, 1 at 3.08 and 1 at 3.10 Å)"}, "shortest_distances_of_other_pairs_Å": {"K–Np": 3.61, "K–Ca": 3.65}, "lowest_mixture_of_other_formulas": [{"formula": "K4CaNp3O12", "space_group": "Im-3m", "share_of_atoms": 0.667, "formation_energy_eV_per_atom": -2.859, "structure_is_by_analogy": true}, {"formula": "K2NpO4", "space_group": "I4/mmm", "share_of_atoms": 0.156, "formation_energy_eV_per_atom": -2.67, "structure_is_from": "the Materials Project"}, {"formula": "Ca3NpO6", "space_group": "R-3", "share_of_atoms": 0.111, "formation_energy_eV_per_atom": -3.321, "structure_is_by_analogy": true}, {"formula": "KO2", "space_group": "Immm", "share_of_atoms": 0.067, "formation_energy_eV_per_atom": -1.043, "structure_is_by_analogy": true}], "energy_above_that_mixture_meV_per_atom": 59}, "notes_on_the_results": {"notes": ["The lowest orders that were compared lie within 1 meV per magnetic atom of each other, so in this method the crystal would order only below about 10 K, if at all, unless other pairs of spins couple more strongly.", "The crystal's relaxation began in space group P-3m1 with 15 atoms in the primitive cell, and didn't keep that symmetry.", "Through its 6 O, Ca shares corners with 6 Np. Through its 6 O, each Np shares corners with 3 Ca and 3 Np (Np–O–Np 180°). That count leaves out K.", "The magnetic order is undecided, since the lowest states are too close to rank with confidence.", "Occupations of the f shells' natural orbitals, out of 1 for each spin, with U = 1 eV on Np: Np2, majority 1.00, 0.36, 0.34 × 2, 0.17, 0.14 × 2 and minority 0.26, 0.25 × 2, 0.15, 0.13 × 2, 0.00; Np1, majority 0.39 × 3, 0.23, 0.21 × 2, 0.00 and minority 0.38, 0.37 × 2, 0.22, 0.21 × 2, 0.00. These 5f orbitals are found without spin–orbit coupling, which would mix them, so the real states are combinations of them.", "The electrons with a U may settle in several states, and this is the lowest that a search found in this cell. The orbitals with a U have less symmetry than the starting structure, and the atoms were free to follow.", "The band gap is indirect, from K to A. Both edges of the gap belong to the minority spin. The least direct gap within one spin lies at K."]}, "run_times": {"relaxation_and_ground_state": ["The learned potential PET-OMat, first guess at the structure, which DFT may not use (15 atoms): 9 s on 4 vCPUs (Intel Xeon).", "r²SCAN+U single point, 13 runs: from 18 s (15 atoms, 18 k-points, spin-polarised, light settings) to 2.4 min (15 atoms, 144 k-points, spin-polarised) on 4 vCPUs (Intel Xeon), summing to 11 min.", "r²SCAN+U single point, 4 runs (spin-polarised): from 20 s (15 atoms, 36 k-points) to 54 s (30 atoms, 24 k-points, light settings) on 16 vCPUs (Intel Xeon), summing to 2.8 min.", "r²SCAN+U search for the lowest filling of the orbitals, 3 runs (15 atoms, 18 k-points, spin-polarised, light settings): 19 s to 3.9 min each on 4 vCPUs (Intel Xeon), summing to 7.5 min.", "r²SCAN+U relaxation (15 atoms, 100 k-points, spin-polarised, 7 steps): 1.8 min on 16 vCPUs (Intel Xeon).", "r²SCAN+U relaxation (15 atoms, 36 k-points, spin-polarised, 2 steps): 55 s on 4 vCPUs (Intel Xeon).", "r²SCAN+U single point with band energies, 2 runs (15 atoms, 144 k-points, spin-polarised): 46 s (bands at 39 k-points) and 67 s (bands at 27 k-points) on 16 vCPUs (Intel Xeon).", "r²SCAN+U single point with band energies (15 atoms, 36 k-points, bands at 12 k-points, spin-polarised): 51 s on 4 vCPUs (Intel Xeon).", "r²SCAN+U+SOC single point with band energies, 2 runs (15 atoms, 36 k-points): 55 s (bands at 12 k-points) and 3.1 min (with a search for the band edges over many further k-points) on 16 vCPUs (Intel Xeon).", "Together these used 4.2 vCPU-hours."]}}